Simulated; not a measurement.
{"formula": "KNbO3", "space_group": "Pm-3m", "property": "relaxed structure and ground state", "method": {"name": "SCAN", "program": "VASP 6.6.1", "in_general": "The crystal is relaxed with density functional theory in VASP, a plane-wave PAW code, using SCAN, a meta-GGA functional, with spin. DFT starts from a learned potential's guess (PET-MAD or PET-OMat) where that lies near the starting structure, and from the starting structure too where the guess goes far. A few collinear magnetic orders are tried wherever a moment survives, and the relaxation keeps the starting symmetry unless such an order lowers it. All this is at 0 K, for perfectly ordered crystals, without zero-point energy, spin–orbit coupling, a Hubbard U or long-range dispersion forces. VASP gives the energies, forces and stresses, and our own optimiser moves the atoms and the cell, with the stress corrected for the finite cutoff."}, "values": {"volume_Å3_per_atom": 12.71, "density_g_per_cm3": 4.7, "formation_energy_eV_per_atom": -2.799, "band_gap_eV": 1.93, "least_direct_gap_eV": 2.63, "magnetic_order": "none"}, "structure": {"cell": {"a": 3.99}, "sites": [["K", "1a", 0, 0, 0], ["Nb", "1b", 0.5, 0.5, 0.5], ["O", "3c", 0, 0.5, 0.5]], "relaxed_in": "SCAN", "starting_structure": "a calculated one from the Materials Project", "before_relaxation": {"space_group": "Pm-3m", "cell": {"a": 4.09}, "sites": [["K", "1a", 0, 0, 0], ["Nb", "1b", 0.5, 0.5, 0.5], ["O", "3c", 0, 0.5, 0.5]]}}, "measured": ["Measured at an unlisted temperature, in space group Amm2: a = 3.971 Å, b = 5.697 Å and c = 5.720 Å (Katz and Megaw, Acta Crystallographica, 1967; COD 2310011). The relaxed volume is 1.8% smaller. The relaxed crystal is more symmetric than the measured one: its cell's shape differs by strains of up to 1.1%, and its atoms are displaced by up to 0.12 Å."], "notes_on_the_results": {"notes": ["Relaxed KNbO₃: space group Pm-3m, 5 atoms in the primitive cell, 12.71 Å³ per atom, 4.70 g/cm³", "Neighbours: K has 12 O at 2.82 Å [KO₁₂ cuboctahedron]. Nb has 6 O at 2.00 Å [NbO₆ octahedron]. O has 2 Nb at 2.00 Å (180° apart) and 4 K at 2.82 Å. The shortest K–Nb distance is 3.46 Å, K–K 3.99 Å and Nb–Nb 3.99 Å.", "Formation energy: −2.799 eV per atom, from bcc K (space group Im-3m), bcc Nb (space group Im-3m) and O₂ molecules.", "Magnetism: no moments survive from a start with parallel spins.", "Band gap (SCAN): 1.93 eV, indirect, from R to Γ. The least direct gap is 2.63 eV, at Γ."]}, "run_times": {"this_calculation": ["The learned potential PET-MAD, first guess at the structure, which DFT may not use (5 atoms): 11 s on 4 vCPUs (AMD EPYC).", "VASP, SCAN single point, 2 runs (5 atoms): 55 s (500 k-points) and 3.5 min (5×5×5 k-mesh, spin-polarised, light settings) on 4 vCPUs (AMD EPYC).", "The learned potential PET-OMat, finite-difference Hessian to precondition DFT's relaxation (5 atoms): 11 s on 4 vCPUs (AMD EPYC).", "VASP, SCAN relaxation (5 atoms, 5×5×5 k-mesh, 3 steps): 54 s on 4 vCPUs (AMD EPYC).", "VASP, SCAN single point with band energies (5 atoms, 128 k-points, bands at 49 k-points): 94 s on 4 vCPUs (AMD EPYC).", "Together these used 29 vCPU-minutes."]}}